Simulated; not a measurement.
{"series": "CH3CHNH* → CH3CNH* + H*, on the clean faces of conductors", "what_changes": "the face", "about": "These values are gathered from the members' own records, and the series may have further members that aren't given here. A pair of members is compared in the methods that have both. The methods disagree on it if two put it in opposite orders, each by more than any stated margin, and it's otherwise too close to tell if one is within that margin. Signs are counted likewise. A percentage is null where the mean size is within the margin. Agreement between methods doesn't show that they're right.", "quantities": [{"quantity": "the reaction's energy, in eV", "methods_and_checks": ["Plane-wave PAW DFT. rev-vdW-DF2 made the structures and vibrations, from starts that learned potentials proposed, and r²SCAN+rVV10, optB88-vdW and RPBE are single points on those structures. optB88-vdW is close kin to rev-vdW-DF2, so their agreement shows little, and RPBE has no dispersion, so it binds large fragments too weakly. A star marks what is adsorbed. Each fragment is alone in its cell on a clean face, where a film that grows is crowded and rough. Energies are electronic, with no zero-point energy unless they say so. Against 9 binding energies of H, O and small molecules on Ru, Rh and Ir, derived from measurements, the mean absolute error was 0.33 eV (29% of the mean size) in rev-vdW-DF2, 0.49 (43%) in r²SCAN+rVV10, 0.33 (29%) in optB88-vdW and 0.29 (25%) in RPBE. In rev-vdW-DF2, all of them were too strong. RPBE's error is mostly that of NH₃ and two alkanes, which it binds too weakly or not at all. In rev-vdW-DF2, 7 differences between them of over 0.2 eV (0.61 on average) were 25% off, and 100% had the right sign. So rev-vdW-DF2 missed our pass mark (0.2 eV and 25%, with differences under 50% off and 85% right in sign). Trends between faces are barely tested. No measured case had a halogen, a precursor or a large ligand, or was on Mo or a compound."], "members": [{"member": "Pt(111)", "rev-vdW-DF2": -0.4, "r²SCAN+rVV10": -0.46, "optB88-vdW": -0.36, "RPBE": -0.5}, {"member": "Rh(111)", "rev-vdW-DF2": -0.37, "r²SCAN+rVV10": -0.46, "optB88-vdW": -0.28, "RPBE": -0.31}], "agreement": {"margin": 0.05, "all methods but RPBE": {"on_each_member's_sign": {"agree": 2, "disagree": 0}, "on_each_pair's_order": {"agree": 0, "disagree": 0, "too_close_to_tell": 1}}, "all methods": {"on_each_member's_sign": {"agree": 2, "disagree": 0}, "on_each_pair's_order": {"agree": 0, "disagree": 0, "too_close_to_tell": 1}}, "r²SCAN+rVV10 against rev-vdW-DF2": {"on_each_member's_sign": {"agree": 2, "disagree": 0}, "on_each_pair's_order": {"agree": 0, "disagree": 0, "too_close_to_tell": 1}, "mean_difference": -0.075, "mean_absolute_difference_as_percent_of_the_mean_size": 19.5, "mean_absolute_difference_in_changes_between_members_as_percent_of_their_mean_size": null}, "optB88-vdW against rev-vdW-DF2": {"on_each_member's_sign": {"agree": 2, "disagree": 0}, "on_each_pair's_order": {"agree": 0, "disagree": 0, "too_close_to_tell": 1}, "mean_difference": 0.065, "mean_absolute_difference_as_percent_of_the_mean_size": 16.9, "mean_absolute_difference_in_changes_between_members_as_percent_of_their_mean_size": null}, "RPBE against rev-vdW-DF2": {"on_each_member's_sign": {"agree": 2, "disagree": 0}, "on_each_pair's_order": {"agree": 0, "disagree": 0, "too_close_to_tell": 1}, "mean_difference": -0.02, "mean_absolute_difference_as_percent_of_the_mean_size": 20.8, "mean_absolute_difference_in_changes_between_members_as_percent_of_their_mean_size": null}}}, {"quantity": "the barrier, as the rise from the reactants to the highest of them, the top and the products, in eV", "methods_and_checks": ["Plane-wave PAW DFT. rev-vdW-DF2 made the structures and vibrations, from starts that learned potentials proposed, and r²SCAN+rVV10, optB88-vdW and RPBE are single points on those structures. optB88-vdW is close kin to rev-vdW-DF2, so their agreement shows little, and RPBE has no dispersion, so it binds large fragments too weakly. A star marks what is adsorbed. Each fragment is alone in its cell on a clean face, where a film that grows is crowded and rough. Energies are electronic, with no zero-point energy unless they say so. Against 15 barriers of small molecules on Ru, Rh, Ir and NiAl, derived from measurements (three are those of functionals that match molecular beams, one of them RPBE), the mean absolute error was 0.41 eV (46% of the mean size) in rev-vdW-DF2, 0.50 (55%) in r²SCAN+rVV10, 0.35 (39%) in optB88-vdW and 0.16 (18%) in RPBE. On average rev-vdW-DF2 put the 7 from the gas 0.56 eV (77%) too low, the 5 splittings on the surface 0.29 eV (31%) too low and the 3 recombinations 0.28 eV (22%) too high. In rev-vdW-DF2, 29 differences between them of over 0.2 eV (0.87 on average) were 58% off, and 86% had the right sign. So rev-vdW-DF2 missed our pass mark (0.2 eV and 25%, with differences under 50% off and 85% right in sign). RPBE met it. Trends between faces are barely tested. No measured case had a halogen, a precursor or a large ligand, or was on Mo or a silicide."], "members": [{"member": "Pt(111)", "rev-vdW-DF2": 0.68, "r²SCAN+rVV10": 0.76, "optB88-vdW": 0.7, "RPBE": 0.59}, {"member": "Rh(111)", "rev-vdW-DF2": 0.37, "r²SCAN+rVV10": 0.32, "optB88-vdW": 0.47, "RPBE": 0.43}], "agreement": {"margin": 0.05, "all methods but RPBE": {"on_each_member's_sign": {"agree": 2, "disagree": 0}, "on_each_pair's_order": {"agree": 1, "disagree": 0}}, "all methods": {"on_each_member's_sign": {"agree": 2, "disagree": 0}, "on_each_pair's_order": {"agree": 1, "disagree": 0}}, "r²SCAN+rVV10 against rev-vdW-DF2": {"on_each_member's_sign": {"agree": 2, "disagree": 0}, "on_each_pair's_order": {"agree": 1, "disagree": 0}, "mean_difference": 0.015, "mean_absolute_difference_as_percent_of_the_mean_size": 12.4, "mean_absolute_difference_in_changes_between_members_as_percent_of_their_mean_size": 41.9}, "optB88-vdW against rev-vdW-DF2": {"on_each_member's_sign": {"agree": 2, "disagree": 0}, "on_each_pair's_order": {"agree": 1, "disagree": 0}, "mean_difference": 0.06, "mean_absolute_difference_as_percent_of_the_mean_size": 11.4, "mean_absolute_difference_in_changes_between_members_as_percent_of_their_mean_size": 25.8}, "RPBE against rev-vdW-DF2": {"on_each_member's_sign": {"agree": 2, "disagree": 0}, "on_each_pair's_order": {"agree": 1, "disagree": 0}, "mean_difference": -0.015, "mean_absolute_difference_as_percent_of_the_mean_size": 14.3, "mean_absolute_difference_in_changes_between_members_as_percent_of_their_mean_size": 48.4}}}]}